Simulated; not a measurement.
{"title": "A matched pair for the selective deposition of HfO₂: Hf(NMe₂)₄, with SiMe₃(NMe₂) as the inhibitor, on WC(0001) and on HfO₂", "precursor": "Hf(NMe₂)₄ [tetrakis(dimethylamido)hafnium]", "inhibitor": "SiMe₃(NMe₂) [(dimethylamino)trimethylsilane]", "co-reactant": "H₂O [water]", "series": ["Selective deposition: Hf(NMe₂)₄ [tetrakis(dimethylamido)hafnium], after SiMe₃(NMe₂) [(dimethylamino)trimethylsilane], on two surfaces. The first is each member in turn, and the second is amorphous HfO₂ with 6.7 OH per nm²"], "method": "Plane-wave PAW DFT, on periodic slabs. Learned potentials quenched any glass and proposed the poses and paths, and r²SCAN+rVV10 refined the lowest, so it gives the structures, bond lengths and charges. The other functionals' energies are single points on those structures, with hybrids only where the slab has a gap. A lower pose or path may exist, and only a few sorts of first reaction were searched. On a layer those were up to three sorts at what is left of the surface, and one attack on the inhibitor.", "known_errors": "Such calculations failed our test of whether they predict a measured selectivity. A kinetic rule, which we fixed beforehand, turned their energies into a call of growth on one surface, on the other, or with no selectivity. It was right for 22 of 50 published cases (44%), where always saying “no selectivity” is right for 25. Of the 25 selective cases it got 6 and had 3 backwards, and it called 9 of the other 25 selective. Where all the functionals agreed it was right for 19 of 38. On 24 further cases it got 11, as does that same guess. This tests the slabs, the energies and that rule together, and says nothing of any one energy's accuracy. The simpler comparisons of rates that are given here weren't tested themselves, and neither they nor the methods' agreement should be read as a forecast of whether or where a film grows. Each surface is one small, ideal patch, which is taken to stay as it is. A rate is that of the most reactive site that was found, however scarce, so a face with few such sites can seem as reactive as one with many. Steps, grain boundaries, dirt, later reactions, the precursor's decomposition in the gas and the growth of nuclei are left out, so a ratio of first steps' rates isn't a film's selectivity. This method's transition states missed our check against measurements: r²SCAN+rVV10 put 18 of 19, mostly of small molecules on silicon and metals, lower against the gas than experiments do, and was off by 0.38 eV on average (76% of their mean size, or 3.7 decades in a rate at 250 °C), and rev-vdW-DF2 by 0.30 eV (59%). A second check judged r²SCAN+rVV10's mean errors by pass marks that we fixed beforehand. Its measurements are mostly of small molecules, and its desorptions mostly of weakly bound ones, near 200 K. The 55 free-energy barriers to desorption from metals were 22% off, mostly too high, which passes, but is no better than guessing one value for all (rev-vdW-DF2 was 30% off, mostly too low, and misses). Without Au and Ag r²SCAN+rVV10's error is 32%, which would miss. The 31 on bare oxides and graphite were 18% off, which passes (rev-vdW-DF2 was 29% off, and misses). The 20 prefactors of desorption were 1.5 decades off, mostly too high, which only just passes, but is no better than guessing one value for all. The 16 free-energy barriers to a first reaction on metals were 26% off, mostly too low, which misses (rev-vdW-DF2 was 26% off, mostly too low, and misses). The 14 free-energy barriers to a layer's decomposition on metals were 51% off, mostly too high, which misses, and is no better than guessing one value for all (rev-vdW-DF2 was 50% off, and misses). The worst was four times too high, in a perfect layer that left its fragments no free site, and 3 more layers gave no value. The 10 chances that a precursor reacts at a collision were 4.2 decades off, too high in 8, which misses, and is no better than guessing one value for all (rev-vdW-DF2 was 4.0 decades off, too high in 8, and misses). About half of those references are our estimates from the dose that saturates a face, whereas the calculation is for its best site. The 12 chances that H₂ or CH₄ reacts at a collision with a metal were 1.6 decades off, too high in 12, which passes (rev-vdW-DF2 was 1.0 decades off, too high in 10, and passes). The 43 full layers' densities were 27% off, which misses. On metals the outcome was right for 42 of 43 molecules that react on heating, and 18 of 27 that leave whole, which misses. Another 5 of its slowest cases hadn't ended. No rate was checked for a precursor of Mo, Ru or Hf, on a native oxide, or for any precursor on a layer.", "definitions": "Energies are electronic ones, in eV, with no zero-point term. A binding energy, a top and a reaction energy count from the surface and the molecule apart, and are negative where they lie lower. A reaction's top is its highest saddle, or what stands in for one, and its products may lie higher still. Its barrier is that top above the whole molecule's bound state, as it's given. No barrier was searched between that state and the gas or a path's start, so the desorption barrier is taken as the binding's size. A reaction's values are those of the site where its path was followed, and its product may lie lower at another. A table of the fastest reaction's rates takes each method's own fastest at each temperature. But on a layer each reaction's way in from the gas was followed too, and gives the top where it's the harder step. A layer's loss counts from the intact layer, with any co-reactant apart. It's that of one of the better-held molecules, so a weaker one may go sooner, and the last ones later. A method that has no value for it is given r²SCAN+rVV10's in the fates. Those and the uptakes are a freshly dosed layer's, before any co-reactant. A star marks what is bound to the surface, and ·H a molecule or ligand that has taken up a hydrogen.", "rates": {"about": "Rates are by transition-state theory, from each named method's energies on r²SCAN+rVV10's structures, with a value for each temperature. The spread is the range of the methods' logarithms. rev-vdW-DF2 and optB88-vdW are close kin, so their agreement shows little. Gases are ideal, with their translation, rigid rotation, symmetry number and spin. Calculated vibrations are r²SCAN+rVV10's harmonic ones, of the whole molecule and of the surface's light atoms that it engages. A small imaginary one counts as real, and any under 50 cm⁻¹ is raised to that. Estimated vibrations come from a rule of ours, which turns a gas's rigid motions into soft vibrations and is fitted to calculated ones, so their prefactors are only typical ones. On 919 calculated states, most of them outside that fit, it misses the free energy's thermal part by 12% on average (about 13-fold in a rate at 280 °C), and by far more with bulky ligands, so it's shifted to match a like calculated state where there is one. For a bulky precursor that is bonded or reacting on an insulator's layer, that shift instead comes from fits of ours to how tightly its structure is held, made on about 4,000 calculated states. With each face left out in turn, they miss those states' thermal part by 5% on average (about threefold in a rate at 250 °C). They're less sure in the most crowded states, and at a top that is no saddle. On a conductor's layer the same fits are used, and are less sure, since they were made on insulators. They're corrected there by half of their mean miss on the clean face, for that precursor or else for others. Every site is taken to cover 0.2 nm², to match the calculated one, to ignore its neighbours and to trap each molecule that strikes it while it's empty. Desorption follows from that by detailed balance. “At once” marks a constant over kT/h, about 10¹³ s⁻¹, where this theory fails and no spread is given. A reaction's rate is how fast an unreacted site is converted for good, if that were its only reaction. A product can fall back until its by-product leaves, or until a further step uses it up, which is assumed to take a second. Only the time that a site spends unreacted is counted, so a rate can exceed that step's. A layer's group that leaves as a molecule counts as lost only once it's in the gas. An H atom that splits off an arriving molecule on a metal is assumed not to return. The rate includes the wait for a molecule, so it can't exceed the collisions, and methods that all reach that limit may still differ on the barrier. Tunnelling, other conformers and a weakly bound molecule's free gliding are left out, so the spread isn't the whole error. These are single steps on an ideal face, and not rates of growth.", "celsius": [150, 250, 350], "pressures_Pa": {"precursor": 10, "inhibitor": 100, "co-reactant": 100}}, "surfaces": {"WC(0001)": {"is": "bare WC(0001), ending in W", "work_function_eV": {"r²SCAN+rVV10": 5.17}}, "HfO₂": {"is": "amorphous HfO₂ with 6.7 OH per nm²", "note": "This is one patch of 1.2 nm² of one glass, whose sites differ from each other and from other patches'.", "slab's_band_edges_from_the_vacuum_eV": {"r²SCAN+rVV10": {"highest_filled": -5.69, "lowest_empty": -1.4}, "HSE06-D3(BJ)": {"highest_filled": -6.39, "lowest_empty": -1.07}}}}, "precursor_on_the_clean_surfaces": {"WC(0001)": {"cell": "0.88 nm², 84 atoms before the gas, 3×3 k-points and 510 eV", "whole_molecule": {"held_by": "3 bonds between its N and the face's W", "shortest_distances_Å": {"its N to the face's W": 2.34}, "its_most_stretched_bond": "Hf–N, by 5%", "bader_charge_of_the_bound_molecule_e": -0.39, "binding_energy_eV": {"r²SCAN+rVV10": -3.99, "rev-vdW-DF2": -3.59, "optB88-vdW": -3.6, "spread": "0.40 eV (10%)"}, "vibrations": "calculated", "desorption": {"log10_rate_constant_per_second": {"r²SCAN+rVV10": [-23.2, -14.2, -8.0], "rev-vdW-DF2": [-18.5, -10.3, -4.8], "optB88-vdW": [-18.6, -10.4, -4.9], "spread": [4.7, 3.9, 3.2]}}}, "fastest_reaction_by_r²SCAN+rVV10_at_250_C": {"equation": "Hf(NMe₂)₄ → C₈H₂₃HfN₄* + H*, by C–H scission", "doubts": ["Some of these results are doubtful; see the notes after them."], "sort": "scission of one of its C–H bonds", "lengths_at_its_top_Å": {"C–H, parting": 1.53}, "bader_charge_of_the_gas's_atoms_at_its_end_e": -1.39, "vibrations": "calculated", "notes_on_the_results": {"doubts": ["On its path the molecule comes near its periodic image, so the values include that contact."]}}, "other_reactions": [{"equation": "Hf(NMe₂)₄ → Hf(NMe₂)₃* + NMe₂*", "doubts": ["Some of these results are doubtful; see the notes after them."], "notes_on_the_results": {"doubts": ["At 250 °C its product mostly falls back.", "On its path the molecule comes near its periodic image, so the values include that contact."]}}]}, "HfO₂": {"cell": "1.19 nm², 105 atoms before the gas, 1×1 k-points and 540 eV", "doubts": ["Some of these results are doubtful; see the notes after them."], "whole_molecule": {"held_by": "1 bond between its Hf and the face's O, 1 bond between its N and the face's Hf and 1 hydrogen bond between its N and the face's H", "shortest_distances_Å": {"its Hf to the face's O": 2.13, "its N to the face's Hf": 2.33, "its N to the face's H": 1.88}, "its_most_stretched_bond": "Hf–N, by 11%", "bader_charge_of_the_bound_molecule_e": 0.07, "binding_energy_eV": {"r²SCAN+rVV10": -2.19, "rev-vdW-DF2": -1.83, "optB88-vdW": -2.14, "HSE06-D3(BJ)": -2.18, "ωB97M-V": -2.24, "spread": "0.41 eV (19%)"}, "vibrations": "calculated", "desorption": {"log10_rate_constant_per_second": {"r²SCAN+rVV10": [-2.5, 2.2, 5.5], "rev-vdW-DF2": [1.7, 5.7, 8.3], "optB88-vdW": [-1.9, 2.7, 5.9], "HSE06-D3(BJ)": [-2.4, 2.3, 5.5], "ωB97M-V": [-3.2, 1.7, 5.0], "spread": [4.9, 4.0, 3.3]}}}, "fastest_reaction_by_r²SCAN+rVV10_at_250_C": {"equation": "O–H* + Hf(NMe₂)₄ → O–Hf(NMe₂)₃* + HNMe₂", "doubts": ["Some of these results are doubtful; see the notes after them."], "sort": "exchange of its NMe₂ with the face's O–H", "lengths_at_its_top_Å": {"O–H, parting": 1.1, "H–N, forming": 1.5, "Hf–O, forming": 2.56}, "desorption_barrier_of_the_by_product_eV": {"r²SCAN+rVV10": 1.08, "rev-vdW-DF2": 0.94, "optB88-vdW": 1.08, "HSE06-D3(BJ)": 0.92, "ωB97M-V": 1.17, "spread": "0.25 eV (23%)"}, "vibrations": "calculated and estimated", "notes_on_the_results": {"doubts": ["Another proposed path, which might be lower, came to nothing in DFT."]}}, "other_reactions": [{"equation": "Hf(NMe₂)₄ → HfC₈H₂₄N₄(H)*, with what it took from the face in brackets", "no_result": "DFT followed it, but its top, its product or its rate was unsound, so its values are left out. As calculated it wasn't clearly faster than those that are given, though it might be."}, {"equation": "Hf(NMe₂)₄ → Hf(NMe₂)₃* + NMe₂*", "no_result": "DFT followed it, but its top, its product or its rate was unsound, so its values are left out. As calculated it wasn't clearly faster than those that are given, though it might be."}], "notes_on_the_results": {"doubts": ["The face has rearranged under the bound molecule, in that 1 of its Hf–O bonds parted. The binding includes that, and no barrier to it was searched for."]}}}, "inhibitor_on_the_clean_surfaces": {"WC(0001)": {"cell": "0.88 nm², 84 atoms before the gas, 3×3 k-points and 510 eV", "doubts": ["Some of these results are doubtful; see the notes after them."], "whole_molecule": {"held_by": "1 bond between its N and the face's W", "shortest_distances_Å": {"its N to the face's W": 2.45}, "its_most_stretched_bond": "Si–N, by 5%", "bader_charge_of_the_bound_molecule_e": -0.11, "binding_energy_eV": {"r²SCAN+rVV10": -1.31, "rev-vdW-DF2": -1.14, "optB88-vdW": -1.19, "spread": "0.17 eV (13%)"}, "vibrations": "calculated", "desorption": {"log10_prefactor_per_second_at_250_C": 19.2, "log10_rate_constant_per_second": {"r²SCAN+rVV10": [4.2, 7.1, 9.0], "rev-vdW-DF2": [6.2, 8.7, 10.4], "optB88-vdW": [5.6, 8.2, 10.0], "spread": [2.0, 1.6, 1.4]}}}, "fastest_reaction_by_r²SCAN+rVV10_at_250_C": {"equation": "SiMe₃(NMe₂) → C₅H₁₄NSi* + H*, by C–H scission", "doubts": ["Some of these results are doubtful; see the notes after them."], "sort": "scission of one of its C–H bonds", "lengths_at_its_top_Å": {"C–H, parting": 1.44}, "bader_charge_of_the_gas's_atoms_at_its_end_e": -1.25, "reaction_energy_eV": {"r²SCAN+rVV10": -3.1, "rev-vdW-DF2": -2.74, "optB88-vdW": -2.63, "spread": "0.47 eV (15%)"}, "vibrations": "calculated", "log10_prefactor_per_second_at_250_C": 11.9, "notes_on_the_results": {"doubts": ["Its reaction energy is that of a lower form of the product, to which no way was calculated."]}}, "other_reactions": [{"equation": "SiMe₃(NMe₂) → SiMe₃* + NMe₂*", "doubts": ["Some of these results are doubtful; see the notes after them."], "r²SCAN+rVV10": {"reaction_energy_eV": -2.48}, "notes_on_the_results": {"doubts": ["Its saddle is DFT's version of a proposed path's top, and wasn't joined to the reactants and the product, so a higher one may lie on the way.", "On its path the molecule comes near its periodic image, so the values include that contact.", "Its reaction energy is that of a lower form of the product, to which no way was calculated."]}}, {"equation": "SiMe₃(NMe₂) → SiC₄H₁₂N* + CH₃*", "doubts": ["Some of these results are doubtful; see the notes after them."], "r²SCAN+rVV10": {"reaction_energy_eV": -3.56}, "notes_on_the_results": {"doubts": ["Its reaction energy is that of a lower form of the product, to which no way was calculated."]}}], "notes_on_the_results": {"doubts": ["The search for poses also met a reacted state (SiMe₃(NMe₂) → SiC₄H₁₂N* + CH₂* + H*) at about -3.8 eV in r²SCAN+rVV10, below the bound molecule and every product on the surface that is given. No path to it is given, so the molecule may be held more firmly than these values and rates suggest."]}}, "HfO₂": {"cell": "1.19 nm², 105 atoms before the gas, 1×1 k-points and 540 eV", "whole_molecule": {"held_by": "1 bond between its N and the face's Hf", "shortest_distances_Å": {"its N to the face's Hf": 2.73}, "its_most_stretched_bond": "Si–N, by 4%", "bader_charge_of_the_bound_molecule_e": 0.02, "binding_energy_eV": {"r²SCAN+rVV10": -1.17, "rev-vdW-DF2": -0.89, "optB88-vdW": -1.18, "HSE06-D3(BJ)": -1.27, "ωB97M-V": -1.31, "spread": "0.42 eV (36%)"}, "vibrations": "calculated", "desorption": {"log10_prefactor_per_second_at_250_C": 19.3, "log10_rate_constant_per_second": {"r²SCAN+rVV10": [6.9, 9.3, 10.9], "rev-vdW-DF2": [10.4, 12.1, "at once"], "optB88-vdW": [6.9, 9.3, 10.9], "HSE06-D3(BJ)": [5.8, 8.4, 10.1], "ωB97M-V": [5.3, 8.0, 9.8], "spread": [5.1, 4.1, null]}}}, "fastest_reaction_by_r²SCAN+rVV10_at_250_C": {"equation": "O–H* + SiMe₃(NMe₂) → O–SiMe₃* + HNMe₂", "sort": "exchange of its NMe₂ with the face's O–H", "lengths_at_its_top_Å": {"O–H, parting": 1.67, "H–N, forming": 1.04, "Si–O, forming": 1.85}, "reaction_energy_with_the_by_product_in_the_gas_eV": {"r²SCAN+rVV10": -0.96, "rev-vdW-DF2": -0.85, "optB88-vdW": -0.94, "HSE06-D3(BJ)": -1.02, "ωB97M-V": -0.95, "spread": "0.17 eV (18%)"}, "desorption_barrier_of_the_by_product_eV": {"r²SCAN+rVV10": 0.95, "rev-vdW-DF2": 0.84, "optB88-vdW": 1.01, "HSE06-D3(BJ)": 0.97, "ωB97M-V": 0.93, "spread": "0.17 eV (18%)"}, "vibrations": "calculated", "log10_prefactor_per_second_at_250_C": 11.8}, "other_reactions": [{"equation": "SiMe₃(NMe₂) → SiMe₃* + NMe₂*, with further changes of bonds", "doubts": ["Some of these results are doubtful; see the notes after them."], "r²SCAN+rVV10": {"reaction_energy_eV": -1.41}, "notes_on_the_results": {"doubts": ["Bonds other than its own changed too, and the energies include that.", "Its reaction energy is that of a lower form of the product, to which no way was calculated."]}}]}}, "inhibitor_layers": {"WC(0001)": {"form": "a layer of SiC₄H₁₂N and CH₃ from SiMe₃(NMe₂), held by Si–W and N–W bonds (SiMe₃(NMe₂) → SiC₄H₁₂N* + CH₃*)", "doubts": ["Some of these results are doubtful; see the notes after them."], "molecules_in_the_cell": 1, "molecules_per_nm2": 1.1, "height_Å": 4.3, "bonds_to_the_face_of_its_largest_fragment": {"Si–W": {"for_each_molecule": 3.0, "mean_Å": 2.68}, "N–W": {"for_each_molecule": 1.0, "mean_Å": 2.33}}, "share_of_the_face_hidden_from_above": 0.6, "widest_opening_from_above_Å": 4.0, "energy_of_adding_the_first_eV": {"r²SCAN+rVV10": -3.64, "rev-vdW-DF2": -3.17, "optB88-vdW": -2.98, "spread": "0.66 eV (18%)"}, "loss_by_heat": {"equation": "C₄H₁₂NSi* → CH₃* + C₃H₉NSi*", "doubts": ["Only the scission of one of each molecule's Si–C bonds was searched. Its other bonds may part far sooner.", "Some of these results are doubtful; see the notes after them."], "reaction_energy_eV": {"r²SCAN+rVV10": 0.05, "rev-vdW-DF2": -0.11, "optB88-vdW": -0.05, "spread": "0.16 eV"}, "vibrations": "calculated and estimated", "log10_rate_of_crossing_its_top_per_molecule_per_second": {"r²SCAN+rVV10": [1.4, 3.6, 5.2], "rev-vdW-DF2": [2.9, 4.8, 6.1], "optB88-vdW": [2.8, 4.8, 6.1], "spread": [1.5, 1.2, 0.9]}, "notes_on_the_results": {"doubts": ["By r²SCAN+rVV10 at 250 °C its product mostly falls back, so its rate of crossing is an upper limit on its decomposing by this path.", "In C₄H₁₂NSi* → CH₃* + C₃H₉NSi* nothing was followed to the gas. Its products lie where the path ended, which may be far above their lowest places. So the molecule may decompose nearly as fast as it crosses that top."]}}, "notes_on_the_results": {"doubts": ["By r²SCAN+rVV10's rates SiMe₃(NMe₂) → SiC₅H₁₄N* + ½ H₂ (by scission of one of its C–H bonds) is likelier than this form, but didn't hold in the layer's calculation."]}}, "HfO₂": {"height_Å": 3.5, "bonds_to_the_face": {"Si–O": {"for_each_molecule": 1.0, "mean_Å": 1.66}}, "share_of_the_face_hidden_from_above": 0.76, "widest_opening_from_above_Å": 3.5, "widest_opening_with_one_missing_Å": 5.1, "face's_protons_left_in_the_cell": {"O–H": 5}, "energy_of_adding_the_first_eV": {"r²SCAN+rVV10": -1.02, "rev-vdW-DF2": -0.89, "optB88-vdW": -1.01, "HSE06-D3(BJ)": -1.08, "ωB97M-V": -1.03, "spread": "0.19 eV (19%)"}, "loss_by_heat": {"equation": "C₃H₉OSi* + H* → C₃H₁₀OSi", "note": "In r²SCAN+rVV10 its top is crossed far faster than this, and the rate is set by the escape of what leaves.", "reaction_energy_with_the_by_product_adsorbed_eV": {"r²SCAN+rVV10": 0.79, "rev-vdW-DF2": 0.72, "optB88-vdW": 0.72, "HSE06-D3(BJ)": 0.78, "ωB97M-V": 0.82, "spread": "0.10 eV (13%)"}, "reaction_energy_with_the_by_product_in_the_gas_eV": {"r²SCAN+rVV10": 2.28, "rev-vdW-DF2": 2.02, "optB88-vdW": 2.25, "HSE06-D3(BJ)": 2.31, "ωB97M-V": 2.36, "spread": "0.34 eV (15%)"}, "vibrations": "calculated", "log10_rate_per_molecule_per_second": {"r²SCAN+rVV10": [-7.8, -2.8, 0.5], "rev-vdW-DF2": [-4.7, -0.3, 2.6], "optB88-vdW": [-7.4, 0.8], "HSE06-D3(BJ)": [-8.2, -3.1, 0.3], "ωB97M-V": [-8.7, -3.6, -0.1]}}, "loss_by_H₂O": {"equation": "C₃H₉OSi* + H₂O → C₃H₁₀OSi + OH*", "reaction_energy_with_the_by_product_in_the_gas_eV": {"r²SCAN+rVV10": 0.47, "rev-vdW-DF2": 0.45, "optB88-vdW": 0.6, "HSE06-D3(BJ)": 0.62, "ωB97M-V": 0.55, "spread": "0.17 eV (36%)"}, "vibrations": "calculated", "log10_rate_per_molecule_per_second": {"r²SCAN+rVV10": [0.6, 1.0, 1.1], "rev-vdW-DF2": [0.1, 0.3, 0.5], "optB88-vdW": [0.1, 0.5, 0.7], "HSE06-D3(BJ)": [-0.7, -0.3, 0.0], "ωB97M-V": [-0.4, 0.3, 0.5], "spread": [1.3, 1.3, 1.1]}}}}, "precursor_on_a_full_layer": {"WC(0001)": {"note": "These take the layer as given, though r²SCAN+rVV10 doesn't show it to stay at 150 or 250 or 350 °C.", "cell": "0.88 nm², with 106 atoms in the slab and its layer, 2×2 k-points and a cutoff of 510 eV", "not_searched": ["The products of scission of its Hf–NMe₂ bond didn't keep their bonds as DFT relaxed them."], "whole_molecule": {"held_by": "no bond or hydrogen bond, going by distances", "shortest_distances_Å": {"its H to the face's W": 2.49}, "height_of_its_Hf_above_the_undisturbed_layer's_highest_heavy_atom_Å": 2.6, "bader_charge_of_the_bound_molecule_e": -0.04, "binding_energy_eV": {"r²SCAN+rVV10": -1.02, "rev-vdW-DF2": -0.88, "optB88-vdW": -1.22, "spread": "0.34 eV (33%)"}, "vibrations": "estimated", "desorption": {"log10_prefactor_per_second_at_250_C": 19.1, "log10_rate_constant_per_second": {"r²SCAN+rVV10": [8.3, 10.4, 11.8], "rev-vdW-DF2": [9.9, 11.7, 12.8], "optB88-vdW": [5.9, 8.5, 10.2], "spread": [4.0, 3.2, 2.6]}}}, "fastest_reaction_by_r²SCAN+rVV10_at_250_C": {"doubts": ["Some of these results are doubtful; see the notes after them."], "sort": "scission of one of its C–H bonds", "lengths_at_its_top_Å": {"C–H, parting": 1.17}, "reaction_energy_eV": {"r²SCAN+rVV10": -1.24, "rev-vdW-DF2": -1.15, "optB88-vdW": -1.42, "spread": "0.27 eV (22%)"}, "vibrations": "estimated", "log10_prefactor_per_second_at_250_C": 11.5, "notes_on_the_results": {"doubts": ["A constrained structure stands in for its transition state, so its rate is rough. By r²SCAN+rVV10 at 250 °C its H could return within a second, so its rate holds only if that H is carried off.", "Its top is a structure with its reacting bonds held near the proposed lengths, since DFT's own scan from there met no smooth crest (a tenth of such scans rose by over 0.2 eV and then fell).", "Other bonds changed too, or an inhibitor was pushed up, and the energies include that."]}}}, "HfO₂": {"note": "These take the layer as given, though r²SCAN+rVV10 doesn't show it to stay at 350 °C.", "cell": "1.19 nm², with 141 atoms in the slab and its layer, 1×1 k-points and a cutoff of 540 eV", "not_searched": ["The clean face's reaction Hf(NMe₂)₄ → Hf(NMe₂)₃* + NMe₂* wasn't searched here."], "whole_molecule": {"held_by": "no bond or hydrogen bond, going by distances", "shortest_distances_Å": {"its N to an inhibitor's H": 2.48}, "height_of_its_Hf_above_the_undisturbed_layer's_highest_heavy_atom_Å": 0.6, "bader_charge_of_the_bound_molecule_e": 0.01, "binding_energy_eV": {"r²SCAN+rVV10": -0.94, "rev-vdW-DF2": -0.76, "optB88-vdW": -1.22, "HSE06-D3(BJ)": -1.06, "ωB97M-V": -1.1, "spread": "0.46 eV (49%)"}, "vibrations": "estimated", "desorption": {"log10_prefactor_per_second_at_250_C": 19.1, "log10_rate_constant_per_second": {"r²SCAN+rVV10": [9.2, 11.1, 12.4], "rev-vdW-DF2": [11.4, 12.9, "at once"], "optB88-vdW": [5.9, 8.5, 10.1], "HSE06-D3(BJ)": [7.8, 10.0, 11.4], "ωB97M-V": [7.3, 9.6, 11.1], "spread": [5.5, 4.4, null]}}}, "fastest_reaction_by_r²SCAN+rVV10_at_250_C": {"equation": "Hf(NMe₂)₄ → HfC₈H₂₄N₄(H)*, with what it took from the face in brackets", "doubts": ["Some of these results are doubtful; see the notes after them."], "sort": "a reaction in which the face's O–H bond parts", "lengths_at_its_top_Å": {"O–H, parting": 1.2, "N–H, forming": 1.34}, "reaction_energy_eV": {"r²SCAN+rVV10": -0.79, "rev-vdW-DF2": -0.58, "optB88-vdW": -1.09, "HSE06-D3(BJ)": -0.82, "ωB97M-V": -0.91, "spread": "0.51 eV (65%)"}, "vibrations": "calculated and estimated", "log10_prefactor_per_second_at_250_C": 10.8, "notes_on_the_results": {"doubts": ["By r²SCAN+rVV10 at 250 °C its product mostly falls back, so its rate rests on the assumed further step, and would be higher if that is quicker.", "Its product has a HfC₈H₂₅N₄ with no bond to the face or the layer. Whether that would stay wasn't calculated."]}}, "other_reactions": [{"equation": "O–H* + Hf(NMe₂)₄ → O–Hf(NMe₂)₃* + HNMe₂", "doubts": ["Some of these results are doubtful; see the notes after them."], "notes_on_the_results": {"doubts": ["The search drew one of the face's own O atoms 2.1 Å up in the products, and the energies include that. No barrier to that was calculated.", "Other bonds changed too, or an inhibitor was pushed up, and the energies include that."]}}, {"equation": "O–[C₃H₉Si]* + Hf(NMe₂)₄ → O–Hf(NMe₂)₃* + [C₃H₉Si]NMe₂, where the inhibitor's group is in square brackets", "doubts": ["Some of these results are doubtful; see the notes after them."], "notes_on_the_results": {"doubts": ["Its saddle wasn't followed down to the reactants and the products.", "Other bonds changed too, or an inhibitor was pushed up, and the energies include that."]}}]}}, "precursor_on_a_layer_with_one_molecule_missing": {"WC(0001)": "The cell holds one molecule, so this is the clean surface.", "HfO₂": {"note": "These take the layer as given, though r²SCAN+rVV10 doesn't show it to stay at 350 °C.", "cell": "1.19 nm², with 129 atoms in the slab and its layer, 1×1 k-points and a cutoff of 540 eV", "not_searched": ["The clean face's reaction Hf(NMe₂)₄ → Hf(NMe₂)₃* + NMe₂* wasn't searched here."], "whole_molecule": {"held_by": "no bond or hydrogen bond, going by distances", "shortest_distances_Å": {"its H to the face's Hf": 2.69}, "height_of_its_Hf_above_the_undisturbed_layer's_highest_heavy_atom_Å": 0.2, "bader_charge_of_the_bound_molecule_e": 0.01, "binding_energy_eV": {"r²SCAN+rVV10": -1.04, "rev-vdW-DF2": -0.9, "optB88-vdW": -1.33, "HSE06-D3(BJ)": -1.25, "ωB97M-V": -1.15, "spread": "0.43 eV (41%)"}, "vibrations": "estimated", "desorption": {"log10_prefactor_per_second_at_250_C": 19.1, "log10_rate_constant_per_second": {"r²SCAN+rVV10": [8.1, 10.2, 11.6], "rev-vdW-DF2": [9.7, 11.5, 12.7], "optB88-vdW": [4.6, 7.4, 9.3], "HSE06-D3(BJ)": [5.6, 8.2, 9.9], "ωB97M-V": [6.8, 9.1, 10.7], "spread": [5.1, 4.1, 3.4]}}}, "other_reactions": [{"doubts": ["Its top is a structure with a sum of its reacting bonds' lengths held where, in DFT's own scan along that, the force on its spring changed sign.", "Some of these results are doubtful; see the notes after them."], "notes_on_the_results": {"doubts": ["Its top is a constrained structure, and no saddle.", "Other bonds changed too, or an inhibitor was pushed up, and the energies include that."]}}]}}, "comparison": {"about": "These are calculated steps on ideal slabs, and no forecast of whether or where a film grows, even where the methods agree. A rule that we built on such steps called 22 of 50 published cases of selective deposition rightly (44%), where always saying “no selectivity” gets 25. What follows comes from the same states as the rates above. The precursor's uptake is how often an empty site gains it for at least a second. Where the bound molecule stays that long, every collision is assumed to count, less any that a calculated saddle before that state turns back. Otherwise it's the collisions times the chance of its likeliest reaction that leaves its central atom there. It has a range where a product can fall back or carry that atom off, or where the whole molecule, if it ignored its neighbours, would fill most sites but leaves within a second, as the further step that uses that state up takes a second or no time. Where r²SCAN+rVV10 has a by-product leave within that second, its calculated exit is the further step, and gives no range. By our own criterion the inhibitor stays where a lone molecule takes the layer's form within 100 s at 100 Pa, and then can't return to the gas within a second. A form that loses an H to a metal, or an acidic one to a bare metallic nitride's N or a metal's adsorbed O (whose hop to the metal is assumed), stays instead unless it's over 0.2 eV uphill in free energy, with that H adsorbed or gone as H₂ at 0.1 Pa, and always where we lack the H's energy. The layer is then taken to be complete, unless heat removes one of its molecules, or takes one over the top of a scission on a metal (other than a β hydrogen's), within a second, which may only thin it, and the precursor then has no rate. Nor has it where a form that wouldn't last crosses such a top, or loses one of two fragments other than H, sooner than it returns to the gas. Otherwise, where no form stays the surface is taken to be clean, though a few molecules may still break there, and where only another form does, whose layer wasn't calculated, the precursor has no rate. A layer is full by our own cut-off on what a further molecule gains, and a missing molecule's site is as it was before the inhibitor came. Further bonds, cross-links and reactions of a molecule's leftover ligands are left out, and only a few sorts of loss were searched. A form that has given off a by-product is assumed not to return, though on a hydroxylated oxide it might, by taking a neighbouring OH's proton.", "the_inhibitor's_fate": {"WC(0001)": {"note": "These leave out a possible way of decomposing, which wasn't searched.", "r²SCAN+rVV10": ["thins or decomposes", "thins or decomposes", "thins or decomposes"], "rev-vdW-DF2": ["thins or decomposes", "thins or decomposes", "thins or decomposes"], "optB88-vdW": ["thins or decomposes", "thins or decomposes", "thins or decomposes"]}, "HfO₂": {"r²SCAN+rVV10": ["stays", "stays", "thins or decomposes"], "rev-vdW-DF2": ["stays", "stays", "thins or decomposes"], "optB88-vdW": ["stays", "stays", "thins or decomposes"], "HSE06-D3(BJ)": ["stays", "stays", "thins or decomposes"], "ωB97M-V": ["stays", "stays", "stays"]}}, "log10_of_the_precursor's_uptake_on_WC(0001)_over_that_on_HfO₂": {"without the inhibitor": {"r²SCAN+rVV10": [0.0, 0.0, 0.0], "rev-vdW-DF2": [0.0, 0.0, 0.2], "optB88-vdW": [0.0, 0.0, 0.0], "spread": [0.0, 0.0, 0.2]}}, "at_250_C": {"the inhibitor": "By r²SCAN+rVV10, on WC(0001) the inhibitor thins or decomposes, and on HfO₂ it stays. On WC(0001) heat breaks up a molecule of the layer in very roughly 10^-4 s (C₄H₁₂NSi* → CH₃* + C₃H₉NSi*, +0.0 eV), though its fragments may rejoin. What that leaves can differ from the calculated gap. On WC(0001) the layer's form comes from a reaction in which its Si–C bond parts, but a lone molecule mostly reacts by scission of one of its C–H bonds, from which no way to that form was calculated. On HfO₂ heat removes a better-held molecule of the layer in about 10^3 s (C₃H₉OSi* + H* → C₃H₁₀OSi, +2.3 eV). What that leaves can differ from the calculated gap. On HfO₂ H₂O removes a better-held molecule of the layer in about 10^-1 s (C₃H₉OSi* + H₂O → C₃H₁₀OSi + OH*, +0.5 eV). What that leaves can differ from the calculated gap. On HfO₂ one more molecule would still lower the free energy, by about 0.8 eV, so a real layer is probably denser, and may block better. The film's own surface is like HfO₂, so in this model further doses of the inhibitor would fare on the film as they do there.", "without the inhibitor": "By r²SCAN+rVV10, on WC(0001) the precursor binds by 4.0 eV and stays, and is assumed to be taken up at every collision, which is an upper limit, as any barrier on its way in is left out. On HfO₂ the precursor is taken up by reacting (O–H* + Hf(NMe₂)₄ → O–Hf(NMe₂)₃* + HNMe₂), at about 10^4 s⁻¹. Its calculated uptake is within tenfold on the two by all 3 methods. It's over 1 s⁻¹ on both by all 3 methods."}}, "run_times": {"about": "Measured hours of all the calculations that this pair draws on, most of which other records share. A card is a GPU.", "programs": ["dft", "dft", "PET-MAD-S 1.6.0", "simple-dftd3 1.7"], "r²SCAN+rVV10": {"core_hours": 1467.57}, "rev-vdW-DF2": {"core_hours": 99.46}, "optB88-vdW": {"core_hours": 99.09}, "HSE06-D3(BJ)": {"core_hours": 12.44, "card_hours": 0.41}, "ωB97M-V": {"core_hours": 35.39, "card_hours": 0.89}, "searches, and other runs": {"core_hours": 605.7, "card_hours": 0.32}}}